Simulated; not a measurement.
{"defect": "a regular O atom, as a place where a carrier may trap itself", "place": "1.1 Å into the amorphous SiO₂ from interface 1, the Si face, (0001), of 4H-SiC under SiO₂", "stack": "SiO₂ on the polar faces of 4H-SiC (model 3)", "series": ["regular sites of one stack as traps, in a stack of SiO₂ on the polar faces of 4H-SiC (model 3)"], "model": "The clean cell has 280 atoms and is 11.1 × 11.1 Å in the plane. It repeats 15 Å of 4H-SiC and 12 Å of amorphous SiO₂, with no vacuum. In the plane the 4H-SiC has r²SCAN's lattice constant (a = 3.078 Å). The film is one small, fully bonded network of about 2.2 g/cm³, which stands in for the glass. Interface 1 has 11 Si–O bonds to the film, with one C adatom on a hollow between three Si (the H3 site). Interface 2 has six C–Si and three C–O bonds to the film. The cell is one of 48 networks that were annealed by switching bonds under a model of springs, with eight H atoms on chosen sorts of site. The learned potential PET-MAD relaxed the lowest, and r²SCAN chose among eight for a low energy, a clean gap, a small field in the channel and a usual density. The cell was aged until 47 anneals and pushes with PET-MAD proposed nothing that r²SCAN put 0.01 eV lower. r²SCAN then relaxed its atoms and its period. A real interface has many local structures, and this is only one.", "method": "Plane-wave PAW DFT in our DFT code, with waves that fade out about a cutoff of 510 eV and end at 561, the one k-point (¼, ¼, ¼) and 0.01 eV of Gaussian smearing. The meta-GGA r²SCAN and the screened hybrid HSE06 each relaxed all the atoms, at a fixed lattice. The learned potential PET-MAD, which knows no charge, relaxed 40 starts near this site and proposed 6 forms. Rough neutral single points, and then the relaxed states' orbitals, suggested which charges could be stable with the Fermi level between about -1.6 and 4.7 eV on HSE06's scale below. No charge past ±4 was tried, nor past ±2 in a cell that differs from the clean one only by an O atom or an added H. r²SCAN relaxed the likeliest forms, and some that were built by rule, with the charge +1 or 0. In each charge that it held, it also relaxed any new form among the lowest two that another learned potential found from those forms and 32 or more distortions. That search had two rounds, whose starts and forms are counted together, repeats included. The second had more and other distortions, and handed up to twice as many forms to r²SCAN. HSE06 relaxed the lowest of them and further starts, with the charge +1 or 0. Each charge's lowest state was then solved again, in every functional, with a free spin and a search for lower electronic states. A charge counts only if it stays at the defect. Its periodic images are removed by this study's own solution of Komsa and Pasquarello's model, with a Gaussian charge and a fitted dipole between layers of calculated permittivity, lined up at the far atoms. As a check, HSE06 relaxed each state again in a cell of twice the area, without that search. A layer's band edges are calculated apart, in the same functional on a k-mesh, and lined up by the potential at its inner atoms. They are the bulk material's, and lack a thin layer's confinement, though a monolayer's are those of the lone sheet. A crystal's have r²SCAN's shift from spin–orbit coupling, which nothing else has, and a glass's lie in the tails of its bands. No energy has vibrations or temperature.", "known_errors": "Against 10 measured levels of dangling bonds at Si and SiC under SiO₂, HSE06 was 0.58 eV off on average (28% of the gap). That failed our check, as it did no better between like cases than predicting no change. On Si its +1/0 levels were on average 0.31 eV too low (28%), and its 0/−1 levels 0.13 eV too high (12%). On SiC those of a C adatom over a second-layer C, which may not be the measured centre, were 2.01 eV too high (62%). On the hollow site, which was tried afterwards, its +1/0 level was 0.43 eV too low (13%), and its 0/−1 level 0.92 eV too high (28%). Against 46 measured levels of main-group defects in bulk crystals, placed in the middle of such stacks' channels, HSE06 gave a value for 43, and was 0.13 eV off on average (7% of the gap). That missed our marks, but beat predicting no change between like cases. Against 24 measured levels of transition metals placed likewise, HSE06 was 0.18 eV off on average (13% of the gap). That passed our check. Against 9 measured levels in insulators, which are less surely assigned, HSE06 gave a value for 7, and was 0.54 eV off on average (8% of the insulator's calculated gap), mostly too low. That missed our marks, but beat predicting no change between like cases. Against 36 measured valence offsets at insulators, HSE06 was 0.73 eV off on average (36% of their size), mostly too low. That missed our marks, but beat predicting no change between like cases. HSE06's isotropic hyperfine couplings were a median of 22% from 9 measured ones. That missed our marks, but beat predicting no change between like cases. This stack's HSE06 barrier for holes from 4H-SiC into amorphous SiO₂, at its (0001) face, is 0.30 eV (11%) under the median of 4 laboratories' measurements, which span 1.1 eV. This stack's HSE06 barrier for electrons from the valence edge of 4H-SiC into amorphous SiO₂, at its (0001) face, is 1.05 eV (18%) under one laboratory's measurement. A 4×4 k-mesh moved r²SCAN's formation energies of seven defects by up to 0.03 eV (about 1%) in a stack on Si that is 12 Å wide, and a Si vacancy's by 0.18 eV (about 5%) in one of 11 Å. The search for forms had one round unless the method says two, and it can miss a lower one, above all in a glass. After one round, a harder search put some charge over 0.1 eV lower in r²SCAN in 18 of 70 random defects, by 0.55 eV on average (19% of those formation energies) and up to 1.3. After two, a third round did so in 8 of 50 others, by 0.47 eV on average (23% of those formation energies) and up to 1.0. A state with fewer than two unpaired electrons had our DFT code's light search for lower electronic states, and its standard one lowered none of 180 such states. In 139 defects, VASP's r²SCAN levels on the same structures differed by 0.02 eV on average (0.8% of the first layer's HSE06 gap).", "notes": ["The clean stack has this site as it stands, so the formation energies are only those of charging or reshaping it.", "None of the other charges that were tried gave HSE06 a deep level in that range. This cell can't show a shallow level.", "The defect may have further levels in its own layer's wider gap, since a charge whose orbital lies in the bands of 4H-SiC can't be kept on it here."], "conventions": "Edges, levels and orbitals count from each functional's own valence edge of 4H-SiC, where that layer comes nearest to the defect. A formation energy has the Fermi level there. Atoms keep their numbers in the clean stack. The near atoms' places count from the defect's centre, with z across the layers. Each is at its periodic image nearest that, so a bond may cross the cell's edge. An IAO charge is an atom's charge in our DFT code's intrinsic atomic orbitals.", "the_site_in_the_clean_stack_in_HSE06": {"atoms": [{"atom": "O233", "bonds_angstrom": ["Si 1.647", "Si 1.676"], "bond_angles_degrees": [133.5], "iao_charge": -0.89}]}, "band_edges_eV": {"HSE06": {"4H-SiC": {"valence": 0.0, "conduction": 3.13}, "amorphous SiO₂": {"valence": -2.56, "conduction": 4.92}}, "HISS": {"4H-SiC": {"valence": 0.0, "conduction": 3.67}, "amorphous SiO₂": {"valence": -2.92, "conduction": 5.62}}, "TASK": {"4H-SiC": {"valence": 0.0, "conduction": 2.96}, "amorphous SiO₂": {"valence": -2.35, "conduction": 6.15}}, "r²SCAN": {"4H-SiC": {"valence": 0.0, "conduction": 2.6}, "amorphous SiO₂": {"valence": -2.11, "conduction": 4.25}}, "G₀W₀ from HSE06, in the bulk crystal, on HSE06's scale, with no like correction to the defect's levels": {"known_error": "G₀W₀'s edges aren't shown to be better than the hybrids'. It has no vertex terms or vibrations, its gap of Si is 1.41 eV, or 26% over the 1.12 measured at room temperature, and a start from r²SCAN made seven crystals' gaps 6 to 15% narrower.", "4H-SiC": {"valence": -0.68, "conduction": 3.01}}}, "lowest held charges as the Fermi level rises through the gap of 4H-SiC": {"HSE06": ["0"], "HISS": ["0"], "TASK": ["0"], "r²SCAN": ["0"]}, "charge_states": [{"charge": "0", "formation_energy_eV": {"HSE06": 0.0, "HISS": 0.0, "r²SCAN": 0.0}, "in_HSE06": {"net_spin_moment_mu_B": 0, "atoms": [{"atom": "O233", "bonds_angstrom": {"Si198": 1.647, "Si172": 1.676}, "bond_angles_degrees": [133.5], "iao_charge": -0.89, "iao_charge_in_the_clean_stack": -0.89}], "largest_move_of_a_host_atom_angstrom": {"within 5 Å": 0.01, "beyond": 0.02}, "included_correction_for_periodic_images_eV": 0.0, "near_atoms_angstrom": {"O233": [0.0, 0.0, 0.0], "Si198": [0.96, 1.01, 0.88], "Si172": [-0.21, -0.25, -1.64], "O223": [1.98, 1.68, -0.17], "O243": [1.7, 0.29, 2.1], "C151": [0.17, 1.43, -2.39], "O265": [0.26, 2.29, 1.62], "C156": [1.07, -1.53, -2.28], "O261": [-1.35, 2.71, -0.26], "C165": [-1.96, -0.79, -2.23], "O264": [0.76, -3.05, -0.04], "Si167": [1.92, 1.86, -1.79], "O276": [3.22, -1.11, -0.12], "Si166": [-1.2, 2.64, -1.87], "Si174": [2.85, -1.09, -1.75], "H183": [-2.42, -2.6, -0.22], "Si194": [-0.43, 3.49, 0.8]}}, "change of HSE06's formation energy in a cell of twice the area, eV": 0.0}], "charges_tried_and_not_held": {"HSE06": {"+1": "a hole lay in the stack's own filled states, wholly or in part"}, "r²SCAN": {"+1": "a hole lay in the stack's own filled states, wholly or in part"}}, "run_times": ["r²SCAN relaxation in our DFT code, 3 runs (280 atoms): 40 to 217 s each on 16 vCPUs (AMD EPYC, Intel Xeon 6975P-C).", "search of the defect's forms with the learned potential PET-MAD, 2 runs (280 atoms): 325 to 381 s each on 16 vCPUs (AMD EPYC).", "r²SCAN single point with a search for lower states in our DFT code, 2 runs (280 atoms): 90 to 192 s each on 16 vCPUs (AMD EPYC, AMD EPYC 9755).", "r²SCAN rough single points on the proposed forms in our DFT code (280 atoms): 44 s on 16 vCPUs (AMD EPYC).", "relaxations with a learned potential, and not DFT, 2 runs (280 atoms): 7 to 13 s each on one shared H100.", "HSE06 relaxation in our DFT code, 3 runs (280 atoms): 263 to 1,230 s each on 16 vCPUs (AMD EPYC, AMD EPYC 9755).", "HSE06 single point with a search for lower states in our DFT code (280 atoms): 31 s on one H200.", "HSE06 single point with a search for lower states in our DFT code (280 atoms): 554 s on 32 vCPUs (AMD EPYC).", "HISS single point with a search for lower states in our DFT code (280 atoms): 44 s on one H100.", "HISS single point with a search for lower states in our DFT code (280 atoms): 70 s on one H200.", "TASK single point with a search for lower states in our DFT code (280 atoms): 11 s on one H100.", "TASK single point with a search for lower states in our DFT code (280 atoms): 89 s on 16 vCPUs (AMD EPYC).", "HSE06 relaxation in our DFT code (560 atoms): 70 s on one H200.", "HSE06 relaxation in our DFT code (560 atoms): 32 s on one H100."]}